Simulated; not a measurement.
{"formula": "ZrTi5Pd6", "space_group": "Cmmm", "property": "plasma frequency and Fermi velocity", "method": {"name": "r²SCAN", "program": "The DFT code and BoltzTraP2 26.3.1", "known_error": "In our tests on 28 metals, its plasma frequencies missed the measured ones by 13% in the median and were mostly too high, most of all in the magnets Fe and FeSn, at 1.7 and 2.6 times the measured."}, "notes": ["BoltzTraP2 interpolated the bands from 9638 irreducible k-points. The sums over the Fermi surface are at 300 K, without spin–orbit coupling. The plasma frequency is Drude's, unscreened. All electrons are taken to have one mean free path λ, which isn't calculated. Correlations that make electrons heavier are left out.", "These are the figures of the magnetic order that is given, and can change much with that order.", "The remaining notes are on the crystal's structure and ground state.", "r²SCAN can give a metal moments that are too large, or that the real one lacks, and can choose the wrong order."], "structure": {"cell": {"a": 4.063, "b": 12.171, "c": 7.732}, "sites": [["Zr", "2a", 0, 0, 0], ["Ti", "2d", 0, 0, 0.5], ["Ti", "4i", 0, 0.3245, 0], ["Ti", "4j", 0, 0.3339, 0.5], ["Pd", "4l", 0, 0.5, 0.256], ["Pd", "8n", 0, 0.1678, 0.2565]], "relaxed_in": "r²SCAN", "starting_structure": "a calculated one from the Alexandria database"}, "values": {"plasma_frequency_eV": 4.64, "rms_fermi_velocity_1e5_m_per_s": 3.98, "resistivity_times_mean_free_path_1e-16_ohm_m2": 9.74, "lowest_plasma_frequency_eV": 4.09, "highest_plasma_frequency_eV": 5.37, "resistivity_times_mean_free_path_along_best_axis_1e-16_ohm_m2": 7.56, "resistivity_times_mean_free_path_along_worst_axis_1e-16_ohm_m2": 12.0, "spin_polarisation_of_current_percent": 4}, "ground_state": {"method": "r²SCAN", "program": "dft", "energy_above_hull_meV_per_atom": 57, "magnetic_order": "ferrimagnetic", "kind_of_order_is_decided_in_this_method": false}, "notes_on_the_results": {"notes": ["The plasma frequency is 5.37 eV along c, 4.37 along b and 4.09 along a, with a root mean square of 4.64.", "The resistivity times λ is 7.56 × 10⁻¹⁶ Ω m² along c, 10.8 along b and 12.0 along a, with a harmonic mean of 9.74.", "The mean plasma frequency is 3.35 eV for the majority spin and 3.21 eV for the minority spin, which add in squares. In these sums the two spins have 0.41 and 0.42 states per eV and atom, with root-mean-square velocities of 4.09 and 3.86 × 10⁵ m/s. With one relaxation time, the current's spin polarisation is 4%, in favour of the majority spin."]}, "run_times": {"this_property": ["r²SCAN single point with band energies, 44 runs (12 atoms, 576 k-points, spin-polarised): from 27 s to 1.9 min (both of those: bands at 419 k-points) on 16 vCPUs, summing to 32 min.", "BoltzTraP2, band interpolation and Boltzmann transport, 4 runs (12 atoms): from 6 s (25 bands, 81 irreducible k-points) to 24 s (26 bands, 1,254 irreducible k-points) on 4 vCPUs (AMD EPYC), summing to 55 s.", "BoltzTraP2, band interpolation and Boltzmann transport, 2 runs (12 atoms): 46 s (25 bands, 3,474 irreducible k-points) and 5.9 min (26 bands, 9,638 irreducible k-points) on 32 vCPUs (AMD EPYC).", "Together these used 12 vCPU-hours."]}}